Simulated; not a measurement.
{"material": "Sr(111) on Ta₂C(01−11) (anti-CdI₂ structure)", "family": "metal films on conducting carbides and nitrides", "design": {"metal": "Sr(111)", "substrate": "Ta2C(01-11)"}, "interface": "Sr(111) on Ta₂C(01−11) (anti-CdI₂ structure)", "metal_structure": "fcc", "model": "A clean film on a clean face, at 0 K. It is strained to a common cell with at least six of its atoms to a layer, and never to a smaller one or a multiple of that, even where the two lattices match, so it usually meets the face at many different sites. The work of adhesion is the work to part them, or twice the metal's surface energy if that is less. The contact angle follows from it by the Young–Dupré equation.", "method": "r²SCAN+rVV10 with PAW at 450 eV, in the DFT code. The learned potential PET-MAD searched for the face's reconstruction and the film's placing, and DFT relaxed the lowest that it found, with the ceramic's lower half held and the film's outer layers rigid. There is no dipole correction. Each material's crystal and surface energy, and an insulator's band edges, were calculated once beforehand, and aren't among this design's timed runs.", "check_against_measurements": {"summary": "The work of adhesion was compared with published wetting, mostly read at second hand (Samsonov 1980, Xiao 1996, Nicholas 1998, Frage 2002, and others). Nearly all is of liquid drops, whose works were divided by 0.78, the median ratio of the liquids' measured tensions to the calculated surface energies. Only six pairs on these crystals were scored, too few for a verdict. Changes between Ag, Cu, Co and Ni on TiN were 0.89 J/m² off, against 1.68 for predicting none. The one change of substrate was 2.7 J/m² off, against a single doubtful angle for Co on ZrN, so the least change is supported only for a change of metal. On TiN and TiC, Ag, Cu, Co and Sn came out 0.5 to 1.2 J/m² too high. Pairs that reacted in the laboratory or were disputed were left out, though some are allowed here, such as Co on TiC. The angle was not scored, and the height is unchecked. Those six are all on the rock salt structure. Two that were found later, Cu on Mo₂C and Ag on Ti₂SnC, were missed by 0.1 and 0.2 J/m². The second was calculated to wet fully, so its value is just twice silver's surface energy. The other structures are unchecked, as are films of Sb, Bi and compounds.", "properties": {"work of adhesion": {"bar": "missed, with an error in a change of 1.30 J/m² where at most 0.45 was allowed, on 4 independent changes where 8 were needed", "least_change_taken_as_resolved": "1.5 J/m²"}}}, "work_of_adhesion_J_per_m2": 0.86, "work_to_part_J_per_m2": 1.76, "work_to_part_before_sides_relax_J_per_m2": 1.83, "work_to_part_by_PET_MAD_J_per_m2": 1.59, "given_back_as_sides_relax_J_per_m2": {"film": 0.03, "ceramic": 0.04}, "contact_angle_degrees": 0, "metal_surface_energy_J_per_m2": 0.43, "ceramic_surface_energy_mean_of_both_faces_J_per_m2": 3.0, "first_layer_above_highest_ceramic_atom_angstrom": 2.74, "first_layer_to_nearest_ceramic_atom": {"Sr–Ta": {"least_angstrom": 3.06, "mean_angstrom": 3.21, "film_atoms": 9, "film_atoms_near_the_least": 9, "near_means_within_angstrom": 0.35}, "Sr–C": {"least_angstrom": 2.81, "mean_angstrom": 3.31, "film_atoms": 9, "film_atoms_near_the_least": 5, "near_means_within_angstrom": 0.35}}, "in_the_top_angstrom_of_a_cell_of_the_bare_face": "1 C and 2 Ta", "area_angstrom2": 139.4, "film_principal_strains": [0.0081, -0.0355], "angle_as_laid_between_film_shortest_in_plane_bond_and_face_shortest_repeat_degrees": 0.0, "k_mesh": [3, 2, 1], "crystals": ["Ta₂C is indexed in P-3m1, with a = 3.103 Å, c = 4.933 Å, as DFT relaxed it. It started from the Crystallography Open Database's entry 8101059, which PET-MAD relaxed first."], "structure_relaxed_by_PET_MAD": {"cell_angstrom": [[12.411, 0.0, 0.0], [-6.206, 11.234, 0.0], [0.0, 0.0, 31.792]], "elements": ["Ta", "Ta", "Ta", "Ta", "Ta", "Ta", "Ta", "Ta", "C", "C", "C", "C", "C", "C", "C", "C", "Ta", "Ta", "Ta", "Ta", "Ta", "Ta", "Ta", "Ta", "Ta", "Ta", "Ta", "Ta", "Ta", "Ta", "Ta", "Ta", "C", "C", "C", "C", "C", "C", "C", "C", "Ta", "Ta", "Ta", "Ta", "Ta", "Ta", "Ta", "Ta", "Ta", "Ta", "Ta", "Ta", "Ta", "Ta", "Ta", "Ta", "C", "C", "C", "C", "C", "C", "C", "C", "Ta", "Ta", "Ta", "Ta", "Ta", "Ta", "Ta", "Ta", "Ta", "Ta", "Ta", "Ta", "Ta", "Ta", "Ta", "Ta", "C", "C", "C", "C", "C", "C", "C", "C", "Ta", "Ta", "Ta", "Ta", "Ta", "Ta", "Ta", "Ta", "Sr", "Sr", "Sr", "Sr", "Sr", "Sr", "Sr", "Sr", "Sr", "Sr", "Sr", "Sr", "Sr", "Sr", "Sr", "Sr", "Sr", "Sr", "Sr", "Sr", "Sr", "Sr", "Sr", "Sr", "Sr", "Sr", "Sr", "Sr", "Sr", "Sr", "Sr", "Sr", "Sr", "Sr", "Sr", "Sr"], "positions_angstrom": [[1.552, 1.054, 5.564], [0.0, 6.671, 5.564], [4.655, 1.054, 5.564], [3.103, 6.671, 5.564], [7.757, 1.054, 5.564], [6.206, 6.671, 5.564], [10.86, 1.054, 5.564], [-3.102, 6.671, 5.564], [0.0, 2.546, 5.5], [-1.551, 8.163, 5.5], [3.103, 2.546, 5.5], [1.552, 8.163, 5.5], [6.206, 2.546, 5.5], [4.654, 8.163, 5.5], [9.309, 2.546, 5.5], [7.757, 8.163, 5.5], [1.552, 4.025, 5.847], [0.0, 9.642, 5.847], [4.654, 4.025, 5.847], [3.103, 9.642, 5.847], [7.757, 4.025, 5.847], [6.206, 9.642, 5.847], [-1.551, 4.025, 5.847], [-3.103, 9.642, 5.847], [-0.0, 2.325, 7.819], [-1.552, 7.942, 7.819], [3.102, 2.325, 7.819], [1.551, 7.942, 7.819], [6.205, 2.325, 7.819], [4.654, 7.942, 7.819], [9.308, 2.325, 7.819], [7.757, 7.942, 7.819], [1.551, 3.856, 7.987], [-0.0, 9.474, 7.987], [4.654, 3.856, 7.987], [3.103, 9.474, 7.987], [7.757, 3.856, 7.987], [6.206, 9.474, 7.987], [-1.551, 3.856, 7.987], [-3.103, 9.474, 7.987], [-0.0, 5.385, 8.174], [-1.551, 11.002, 8.174], [3.103, 5.385, 8.174], [1.551, 11.002, 8.174], [6.206, 5.385, 8.174], [4.654, 11.002, 8.174], [9.308, 5.385, 8.174], [-4.654, 11.002, 8.174], [1.554, 3.61, 10.16], [-0.0, 9.239, 10.196], [4.65, 3.61, 10.161], [3.102, 9.246, 10.204], [7.752, 3.605, 10.18], [6.204, 9.239, 10.194], [-1.548, 3.605, 10.18], [-3.104, 9.229, 10.19], [0.006, 5.147, 10.366], [-1.552, 10.757, 10.407], [3.102, 5.163, 10.334], [1.551, 10.767, 10.418], [6.198, 5.146, 10.366], [4.654, 10.767, 10.417], [9.308, 5.131, 10.38], [-4.654, 10.757, 10.407], [0.001, 1.036, 10.522], [-1.555, 6.65, 10.5], [3.101, 1.029, 10.5], [1.548, 6.68, 10.488], [6.201, 1.036, 10.523], [4.654, 6.679, 10.488], [9.307, 1.043, 10.535], [7.757, 6.65, 10.501], [0.039, 4.99, 12.462], [-1.56, 10.619, 12.554], [3.1, 5.02, 12.405], [1.542, 10.645, 12.573], [6.16, 4.988, 12.465], [4.662, 10.644, 12.571], [9.307, 4.964, 12.501], [-4.65, 10.618, 12.554], [0.023, 0.92, 12.812], [-1.541, 6.454, 12.786], [3.102, 0.907, 12.799], [1.557, 6.52, 12.79], [6.18, 0.92, 12.812], [4.645, 6.52, 12.786], [9.307, 0.928, 12.817], [7.742, 6.453, 12.786], [1.576, 2.404, 12.745], [-0.028, 7.963, 12.796], [4.628, 2.405, 12.748], [3.102, 7.997, 12.823], [7.735, 2.395, 12.817], [6.231, 7.963, 12.791], [10.881, 2.395, 12.816], [-3.105, 7.92, 12.768], [3.116, 12.536, 15.615], [7.364, 5.253, 15.432], [11.583, 12.52, 15.58], [5.153, 8.925, 15.733], [15.54, 5.02, 15.439], [7.072, 12.524, 15.577], [13.513, 8.911, 15.734], [11.278, 5.254, 15.431], [9.332, 9.103, 15.684], [5.196, 13.965, 19.236], [9.337, 6.479, 19.236], [1.067, 13.966, 19.242], [7.257, 10.227, 19.302], [5.195, 6.45, 19.237], [9.343, 13.942, 19.206], [3.13, 10.221, 19.321], [13.484, 6.442, 19.244], [11.413, 10.22, 19.304], [13.478, 4.146, 22.79], [11.409, 7.891, 22.79], [9.341, 4.146, 22.79], [9.341, 11.635, 22.79], [7.272, 7.891, 22.79], [5.204, 4.146, 22.79], [5.204, 11.635, 22.79], [3.135, 7.891, 22.79], [1.067, 11.635, 22.79], [3.135, 12.884, 26.292], [7.272, 5.394, 26.292], [11.409, 12.884, 26.292], [5.204, 9.139, 26.292], [15.546, 5.394, 26.292], [7.272, 12.884, 26.292], [13.478, 9.139, 26.292], [11.409, 5.394, 26.292], [9.341, 9.139, 26.292]]}, "structure_relaxed_by_DFT": {"cell_angstrom": [[12.411, 0.0, 0.0], [-6.206, 11.234, 0.0], [0.0, 0.0, 31.792]], "elements": ["Ta", "Ta", "Ta", "Ta", "Ta", "Ta", "Ta", "Ta", "C", "C", "C", "C", "C", "C", "C", "C", "Ta", "Ta", "Ta", "Ta", "Ta", "Ta", "Ta", "Ta", "Ta", "Ta", "Ta", "Ta", "Ta", "Ta", "Ta", "Ta", "C", "C", "C", "C", "C", "C", "C", "C", "Ta", "Ta", "Ta", "Ta", "Ta", "Ta", "Ta", "Ta", "Ta", "Ta", "Ta", "Ta", "Ta", "Ta", "Ta", "Ta", "C", "C", "C", "C", "C", "C", "C", "C", "Ta", "Ta", "Ta", "Ta", "Ta", "Ta", "Ta", "Ta", "Ta", "Ta", "Ta", "Ta", "Ta", "Ta", "Ta", "Ta", "C", "C", "C", "C", "C", "C", "C", "C", "Ta", "Ta", "Ta", "Ta", "Ta", "Ta", "Ta", "Ta", "Sr", "Sr", "Sr", "Sr", "Sr", "Sr", "Sr", "Sr", "Sr", "Sr", "Sr", "Sr", "Sr", "Sr", "Sr", "Sr", "Sr", "Sr", "Sr", "Sr", "Sr", "Sr", "Sr", "Sr", "Sr", "Sr", "Sr", "Sr", "Sr", "Sr", "Sr", "Sr", "Sr", "Sr", "Sr", "Sr"], "positions_angstrom": [[1.552, 1.054, 5.564], [0.0, 6.671, 5.564], [4.655, 1.054, 5.564], [3.103, 6.671, 5.564], [7.757, 1.054, 5.564], [6.206, 6.671, 5.564], [10.86, 1.054, 5.564], [-3.102, 6.671, 5.564], [0.0, 2.546, 5.5], [-1.551, 8.163, 5.5], [3.103, 2.546, 5.5], [1.552, 8.163, 5.5], [6.206, 2.546, 5.5], [4.654, 8.163, 5.5], [9.309, 2.546, 5.5], [7.757, 8.163, 5.5], [1.552, 4.025, 5.847], [0.0, 9.642, 5.847], [4.654, 4.025, 5.847], [3.103, 9.642, 5.847], [7.757, 4.025, 5.847], [6.206, 9.642, 5.847], [-1.551, 4.025, 5.847], [-3.103, 9.642, 5.847], [-0.0, 2.325, 7.819], [-1.552, 7.942, 7.819], [3.102, 2.325, 7.819], [1.551, 7.942, 7.819], [6.205, 2.325, 7.819], [4.654, 7.942, 7.819], [9.308, 2.325, 7.819], [7.757, 7.942, 7.819], [1.551, 3.856, 7.987], [0.0, 9.474, 7.987], [4.654, 3.856, 7.987], [3.103, 9.474, 7.987], [7.757, 3.856, 7.987], [6.206, 9.474, 7.987], [-1.551, 3.856, 7.987], [-3.103, 9.474, 7.987], [0.0, 5.385, 8.174], [-1.551, 11.002, 8.174], [3.103, 5.385, 8.174], [1.551, 11.002, 8.174], [6.206, 5.385, 8.174], [4.654, 11.002, 8.174], [9.308, 5.385, 8.174], [-4.654, 11.002, 8.174], [1.553, 3.617, 10.133], [0.004, 9.236, 10.171], [4.654, 3.617, 10.134], [3.103, 9.241, 10.178], [7.756, 3.607, 10.153], [6.203, 9.236, 10.171], [-1.549, 3.607, 10.152], [-3.102, 9.226, 10.171], [0.008, 5.161, 10.323], [-1.547, 10.768, 10.359], [3.106, 5.172, 10.304], [1.556, 10.775, 10.378], [6.204, 5.16, 10.325], [4.656, 10.775, 10.377], [9.312, 5.149, 10.341], [-4.652, 10.767, 10.359], [0.008, 1.06, 10.51], [-1.545, 6.677, 10.505], [3.108, 1.057, 10.483], [1.557, 6.7, 10.491], [6.209, 1.06, 10.512], [4.66, 6.699, 10.492], [9.314, 1.068, 10.533], [7.763, 6.676, 10.506], [0.04, 4.99, 12.432], [-1.55, 10.612, 12.504], [3.108, 5.006, 12.386], [1.554, 10.637, 12.541], [6.179, 4.988, 12.436], [4.666, 10.636, 12.54], [9.317, 4.97, 12.472], [-4.642, 10.611, 12.503], [0.026, 0.904, 12.805], [-1.53, 6.446, 12.788], [3.107, 0.886, 12.801], [1.571, 6.497, 12.808], [6.189, 0.905, 12.805], [4.644, 6.495, 12.807], [9.314, 0.922, 12.81], [7.748, 6.444, 12.788], [1.575, 2.409, 12.716], [-0.005, 7.978, 12.803], [4.634, 2.409, 12.72], [3.106, 8.007, 12.843], [7.735, 2.401, 12.816], [6.217, 7.975, 12.799], [10.889, 2.401, 12.814], [-3.1, 7.941, 12.791], [3.127, 12.558, 15.59], [7.367, 5.258, 15.437], [11.565, 12.562, 15.546], [5.17, 8.952, 15.755], [15.558, 5.162, 15.441], [7.12, 12.568, 15.546], [13.513, 8.939, 15.758], [11.302, 5.254, 15.435], [9.346, 9.059, 15.761], [5.201, 14.014, 19.149], [9.338, 6.52, 19.163], [1.061, 14.015, 19.149], [7.258, 10.276, 19.25], [5.189, 6.476, 19.166], [9.338, 13.969, 19.102], [3.133, 10.275, 19.257], [13.486, 6.471, 19.168], [11.42, 10.273, 19.251], [13.477, 4.132, 22.728], [11.408, 7.877, 22.728], [9.34, 4.132, 22.728], [9.34, 11.622, 22.728], [7.271, 7.877, 22.728], [5.203, 4.132, 22.728], [5.203, 11.622, 22.728], [3.134, 7.877, 22.728], [1.066, 11.622, 22.728], [3.134, 12.87, 26.23], [7.271, 5.38, 26.23], [11.408, 12.87, 26.23], [5.203, 9.125, 26.23], [15.545, 5.38, 26.23], [7.271, 12.87, 26.23], [13.477, 9.125, 26.23], [11.408, 5.38, 26.23], [9.34, 9.125, 26.23]]}, "work_of_adhesion_is_capped": "The calculated work to part is larger than the metal's own work of cohesion, so the work of adhesion is the latter. The work to part is the interface's, and a margin of under about 0.1 J/m² doesn't settle which would break first.", "run_times": ["search of a film's placings with PET-MAD (132 atoms): 98 s on 16 vCPUs (Intel Xeon).", "r²SCAN+rVV10 relaxation of a slab, 5 runs (36 to 132 atoms): 43 to 227 s each on 16 vCPUs (AMD EPYC)."]}